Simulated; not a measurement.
{"formula": "Sr2InWO6", "space_group": "P2_1/c", "property": "a calculation that gave no result", "of": {"calculation": "magnetocrystalline anisotropy", "settings": {"functional": "r2SCAN", "self-consistent": false}}, "method": {"name": "magnetocrystalline anisotropy, for the crystal as relaxed in r²SCAN+U (U = 3 eV on W)", "program": "dft"}, "notes": ["The remaining notes are on the crystal's structure and ground state.", "The gap in r²SCAN+U may be too narrow, but a U on Mo or W can also open a gap in a crystal that is really a metal.", "The magnetic orders were compared without spin–orbit coupling, which is strong on W, and can change which is lowest.", "r²SCAN+U can choose the wrong magnetic order, or give one to a crystal that really has none.", "A U can give moments to a compound with one d electron that really has none, as it does the metal SrVO₃, and VO₂, whose ions really pair."], "structure": {"cell": {"a": 5.706, "b": 5.747, "c": 9.895, "beta": 124.67}, "sites": [["Sr", "4e", 0.2558, 0.0315, 0.7513], ["In", "2a", 0, 0, 0], ["W", "2d", 0.5, 0, 0.5], ["O", "4e", 0.1877, 0.0202, 0.2584], ["O", "4e", 0.2662, 0.6993, 0.0323], ["O", "4e", 0.3346, 0.2215, 0.0412]], "relaxed_in": "r²SCAN+U (U = 3 eV on W)", "starting_structure": "a calculated one from the Alexandria database"}, "ground_state": {"method": "r²SCAN+U", "program": "dft", "energy_above_hull_meV_per_atom": 34, "magnetic_order": "ferromagnetic"}, "notes_on_the_results": {"notes": ["The anisotropy is not settled, since second variation couldn't be solved, and self-consistent runs alone aren't made for an order of so low a symmetry. The finest k-mesh has 60 points, with a smearing of 0.05 eV."]}, "run_times": {"this_calculation": ["r²SCAN single point with force-theorem magnetic anisotropy, stopped by an error (20 atoms, 36 k-points, spin-polarised): 37 s on 16 vCPUs (AMD EPYC).", "r²SCAN single point (20 atoms, 36 k-points, spin-polarised): 46 s on 4 vCPUs (AMD EPYC).", "r²SCAN single point (20 atoms, 60 k-points, spin-polarised): 25 s on 16 vCPUs (AMD EPYC).", "pymatgen, Ewald sums of magnetic dipoles: 1 s on 4 vCPUs (Intel Xeon).", "Together these used 20 vCPU-minutes."]}}